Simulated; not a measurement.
{"formula": "Br3Cl", "space_group": "P-1", "property": "effective masses", "method": {"name": "r²SCAN+rVV10 without spin–orbit coupling or phonons, as the bare bands' conductivity masses, averaged over each edge's carriers at 300 K", "program": "The DFT code and BoltzTraP2 26.3.1", "known_error": "We have no test on crystals of molecules, whose masses depend strongly on the functional, and whose real carriers often hop as small polarons."}, "notes": ["A carrier's mass is the harmonic mean over directions.", "The distance to the next band is the least at one k-point, among the states within 0.1 eV of the edge.", "Coordinates of k are in the reciprocal axes of the conventional cell.", "The remaining notes are on the crystal's structure and ground state.", "In a crystal of molecules, the gap in r²SCAN+rVV10 was typically 35 to 45% narrower than by G₀W₀ in our tests."], "caution": "The crystal's structure or ground state is in some doubt; see the notes after the results.", "values": {"electron_mass_mₑ": 1.5, "electron_masses_by_direction_mₑ": {"at 11° from c": 0.88, "at 12° from [1−10]": 1.4, "along [110]": 14}, "electron_density_of_states_mass_mₑ": 3.4, "effective_density_of_conduction_states_at_300_K_per_cm3": 1.6e+20, "conduction_bottom_at": "near k = (0.2, −0.31, 0.41)", "distance_to_the_next_conduction_band_eV": 0.15, "hole_mass_mₑ": 2.3, "hole_masses_by_direction_mₑ": {"at 9° from [1−10]": 1.1, "at 8° from [110]": 3.1, "at 2° from the normal to the ab plane": 13}, "hole_density_of_states_mass_mₑ": 3.5, "effective_density_of_valence_states_at_300_K_per_cm3": 1.7e+20, "valence_top_at": "near k = (0.5, −0.5, 0.25)", "distance_to_the_next_valence_band_eV": 0.1}, "structure": {"cell": {"a": 5.62, "b": 5.51, "c": 8.558, "alpha": 100.82, "beta": 91.3, "gamma": 101.07}, "sites": [["Br", "2i", 0.1191, 0.2823, 0.2795], ["Br", "2i", 0.2155, 0.3239, 0.5987], ["Br", "2i", 0.3717, -0.0087, 0.2012], ["Cl", "2i", 0.3061, 0.3472, 0.8612]], "relaxed_in": "r²SCAN+rVV10", "starting_structure": "a calculated one from the Open Quantum Materials Database"}, "ground_state": {"method": "r²SCAN+rVV10", "program": "dft", "energy_above_hull_meV_per_atom": 20, "magnetic_order": "none"}, "notes_on_the_results": {"notes": ["The remaining notes are on the crystal's structure and ground state.", "The crystal's relaxation moved far from the starting structure."]}, "run_times": {"this_property": ["r²SCAN+rVV10 single point with band energies, 5 runs (8 atoms, 40 k-points): from 6 s (bands at 114 k-points) to 17 s (bands at 320 k-points) on 16 vCPUs (Intel Xeon), summing to 60 s.", "r²SCAN+rVV10 single point with band energies (8 atoms, 40 k-points, bands at 2 k-points): 9 s on 4 vCPUs (Intel Xeon).", "BoltzTraP2, band interpolation and Boltzmann transport (8 atoms, 8 bands, 631 irreducible k-points): 14 s on 4 vCPUs (Intel Xeon).", "Together these used 18 vCPU-minutes."]}}